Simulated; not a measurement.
{"formula": "BiGa2OF7", "space_group": "Imm2", "property": "spin–orbit splittings at the band edges", "method": {"name": "r²SCAN with spin–orbit coupling", "program": "dft", "known_error": "In our tests on 11 semiconductors with no atom heavier than tellurium, r²SCAN's split-off energies were typically 5% under the measured ones (in Carrier and Wei, arXiv:cond-mat/0403409), while its gaps are usually too narrow, and its spin splittings have had only one test against measurement (Sakano et al., arXiv:1205.3005)."}, "notes": ["The bands, and so the gap, were made self-consistent with spin–orbit coupling, with no atom moved.", "Coordinates of k are in the reciprocal axes of the conventional cell.", "The remaining notes are on the crystal's structure and ground state.", "With spin–orbit coupling a gap in r²SCAN is usually too narrow, so it needn't be nearer the real one than the gap without."], "structure": {"cell": {"a": 5.9, "b": 7.218, "c": 7.317}, "sites": [["Bi", "2a", 0, 0, 0], ["Ga", "4c", 0.2466, 0, 0.4572], ["O", "2a", 0, 0, 0.2912], ["F", "2a", 0, 0, 0.6398], ["F", "2b", 0, 0.5, 0.1263], ["F", "2b", 0, 0.5, 0.7893], ["F", "8e", 0.2498, 0.2396, 0.9799]], "relaxed_in": "r²SCAN", "starting_structure": "a calculated one, made by putting other elements into a structure from the Materials Project or the Crystallography Open Database and relaxing it with the learned potential PET-OMat"}, "values": {"r²SCAN_gap_without_the_coupling_eV": 5.09, "r²SCAN_gap_with_the_coupling_eV": 4.38, "valence_top_at": "near k = (0.23, 0, 0.65)", "conduction_bottom_at": "near k = (0.25, 0, 0)", "valence_spin_splitting_meV": 8, "conduction_spin_splitting_meV": 280}, "ground_state": {"method": "r²SCAN", "program": "dft", "energy_above_hull_meV_per_atom": 66, "magnetic_order": "none"}, "notes_on_the_results": {"notes": ["Without the coupling, the conduction edge at the zone-boundary point k = (0, 0.5, 0.5) has three levels within 2.24 eV. With it, the second pair of levels there lies 1.40 eV higher than the first, and the third 3.03 eV higher. The closest fit to one threefold level has a split-off energy of 1.60 eV. That doesn't count as a value, since levels so far apart may be unrelated, and fit by chance.", "Without the coupling, the valence edge isn't a threefold level that lies clear of the other bands, so it gets no split-off energy.", "Spins at the valence edge: the band's two branches lie 8.5 meV apart. The edge is a valley away from the k-points at which time reversal makes them meet, so it has no linear coefficient. Of such points the band comes nearest to the edge at the zone-boundary point k = (0.5, 0, 0.5), 6.6 meV lower, near which its branches part by 2αk, with α of 0.13 eV Å roughly along [1 0 1], 0.06 along [0 1 0], and next to nothing at right angles to both.", "Spins at the conduction edge: the band's two branches lie 283 meV apart, with their spins along [0 1 0]. The edge is a valley away from the k-points at which time reversal makes them meet, so it has no linear coefficient. Of such points the band comes nearest to the edge at the zone-boundary point k = (0, 0.5, 0.5), 57 meV higher, near which its branches part by 2αk, with α of 0.58 eV Å roughly along [0 0 1] and next to nothing across it.", "The remaining notes are on the crystal's structure and ground state.", "Without spin–orbit coupling, a wide gap in r²SCAN of an oxide of Bi is typically within about 10% of the measured edge of absorption."]}, "run_times": {"this_property": ["r²SCAN+SOC single point with band energies (11 atoms, 4×4×4 k-mesh, with a search for the band edges over many further k-points): 20 s on 16 vCPUs (AMD EPYC)."]}}